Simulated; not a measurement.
{"material": "amorphous In₆₅Zn₃₅ oxide", "family": "amorphous oxide semiconductors", "design": {"base": "Zn", "second": "In", "second_percent": 65, "third": null, "third_percent": 0, "fourth": null, "fourth_percent": 0}, "nominal_atomic_percent": {"In": 27.96, "O": 56.99, "Zn": 15.05}, "method": "One cell of this glass, which learned potentials quenched from the melt and DFT then relaxed. One cell's values scatter about the glass's. Springs kept the hot anions from pairing. So fast a quench leaves more disorder than a real glass has, and the composition may really crystallise or unmix. VASP then calculated the cells in r²SCAN+rVV10 at one k-point, without spin. A cell counts as relaxed if no force is over 0.15 eV/Å. A learned potential proposes how the ions follow a strain or a field, and directions in which it slides are pinned. That can leave one cell's modulus a fifth too high. The moduli are Voigt's averages, an upper bound. Neighbours are counted within 1.32 times the cation's usual distance to its three nearest anions, and their means are over the cations. The mean bond length averages each kind of bond's median. The formation energy is from the elements' crystals and molecules, whose runs had their own cutoff and k-meshes, with no correction. The electrons' responses are plain r²SCAN's. The spectrum is of independent electrons on a finer mesh, with the empty bands raised by HSE06's shift. Tauc's line is fitted where α is 30,000 to 200,000 per cm, and no gap is given where it ends well below the cells' lowest transitions. The index is at 633 nm, from ε∞ in a finite field, with that spectrum's dispersion.", "check_against_measurements": {"summary": "Against measurements on dense films and bulk glasses of oxides and oxynitrides, this method's mean error, and its root-mean-square error in a change, were: density 1% low and 5% (45 cases); Young's modulus 18% low and 21% (29 cases); index 1% high and 3% (34 cases); dielectric constant κ 3% low and 37% (76 cases); Tauc gap 13% low and 23% (31 cases, and 1 with no value). Over amorphous materials of all sorts, they were 1% high and 2% for 50 bond lengths, and 1% high and 13% for 53 coordination numbers. No formation energy or thermal conductivity was compared.", "properties": {"density": {"bar": "met", "least_change_taken_as_resolved": "12%"}, "Young's modulus": {"bar": "missed, with an error in a change of 21% (23% among films), against a bar of 11% and 64% for predicting no change", "least_change_taken_as_resolved": "26%"}, "refractive index": {"bar": "missed, with an error in a change of 4.1% among films, against a bar of 3.5% and 19% for predicting no change", "least_change_taken_as_resolved": "7%"}, "dielectric constant κ": {"bar": "missed, with an error in a change of 37% (45% among films), against a bar of 15% and 90% for predicting no change", "least_change_taken_as_resolved": "57%"}, "mean bond length": {"bar": "missed, with an error in a change of 2.7% among films, against a bar of 2% and 22% for predicting no change", "least_change_taken_as_resolved": "4%"}, "mean coordination number": {"bar": "missed, with an error in a change of 13% (15% among films), against a bar of 10% and 69% for predicting no change", "least_change_taken_as_resolved": "17%"}}}, "atoms_in_the_cell": {"In": 28, "O": 57, "Zn": 15}, "density_g_per_cm3": 6.439, "youngs_modulus_gpa": 77.584, "mean_coordination": 4.953, "mean_bond_length_angstrom": 2.102, "formation_energy_ev_per_atom": -1.671, "bulk_modulus_gpa": 81.982, "shear_modulus_gpa": 28.9, "failures": [], "structure_from_the_learned_potential": {"cubic_cell_side_angstrom": 10.978, "positions_angstrom": {"In": [[5.611, 1.957, 8.279], [10.255, 1.325, 0.852], [0.086, 0.957, 4.889], [7.485, 3.265, 3.972], [5.681, 3.75, 0.768], [1.741, 5.553, 5.42], [6.765, 4.925, 6.766], [7.179, 7.147, 9.689], [7.541, 8.059, 6.517], [0.406, 6.986, 1.811], [7.425, 9.271, 1.07], [1.58, 10.155, 0.391], [3.408, 4.477, 8.657], [4.903, 9.364, 9.245], [9.755, 5.935, 4.585], [10.649, 0.657, 8.722], [0.485, 9.044, 6.943], [8.306, 3.777, 9.701], [3.802, 2.658, 5.238], [3.891, 7.544, 6.511], [7.743, 5.971, 1.686], [5.404, 5.68, 4.096], [8.581, 0.277, 3.118], [10.053, 5.91, 8.038], [2.172, 8.881, 4.037], [3.126, 5.335, 1.51], [4.152, 8.697, 1.407], [0.3, 4.005, 10.684]], "O": [[1.309, 5.506, 0.673], [2.609, 3.84, 6.498], [2.895, 7.274, 2.196], [6.096, 0.119, 9.439], [9.485, 7.741, 5.735], [9.492, 9.931, 8.227], [8.145, 9.184, 3.038], [5.795, 8.287, 10.928], [1.23, 10.276, 5.394], [7.511, 1.287, 7.299], [5.678, 3.742, 5.108], [1.763, 7.641, 5.939], [8.134, 0.363, 1.002], [3.314, 6.633, 8.492], [10.86, 5.037, 6.353], [3.789, 4.141, 10.805], [5.91, 6.77, 6.076], [4.414, 1.135, 6.626], [3.642, 6.014, 5.018], [7.829, 5.196, 4.832], [8.625, 8.02, 10.927], [10.434, 3.286, 1.475], [3.866, 1.037, 3.966], [1.768, 1.346, 0.801], [9.478, 6.422, 2.531], [5.664, 9.931, 2.151], [6.947, 5.389, 10.791], [6.901, 1.225, 3.896], [6.552, 9.633, 5.515], [6.751, 8.751, 8.348], [7.366, 3.923, 2.036], [4.176, 8.856, 4.62], [10.666, 10.645, 10.642], [10.596, 0.52, 2.748], [6.681, 2.676, 10.125], [9.726, 5.243, 9.982], [0.174, 7.642, 8.497], [6.217, 7.046, 2.742], [0.771, 8.178, 0.083], [9.294, 10.727, 5.109], [3.587, 1.858, 9.036], [10.809, 1.796, 6.93], [9.444, 2.668, 4.566], [0.326, 8.287, 3.379], [2.584, 10.069, 2.251], [3.95, 9.489, 7.42], [1.368, 10.506, 8.318], [8.019, 6.466, 7.898], [5.358, 4.052, 8.018], [8.452, 3.949, 7.621], [4.598, 4.44, 2.534], [1.33, 4.15, 8.909], [0.624, 5.292, 3.682], [3.233, 9.174, 10.486], [1.499, 2.327, 4.07], [9.957, 2.308, 9.888], [4.981, 1.71, 1.071]], "Zn": [[2.975, 0.386, 7.84], [5.286, 0.784, 2.761], [6.542, 0.997, 0.134], [6.168, 8.778, 3.773], [3.335, 2.05, 10.91], [2.305, 1.059, 2.736], [1.952, 7.495, 9.591], [4.599, 10.439, 5.65], [7.694, 10.549, 8.415], [9.74, 8.958, 4.188], [7.464, 0.313, 5.668], [10.15, 8.76, 9.922], [9.014, 2.51, 6.536], [0.102, 3.433, 3.26], [0.86, 3.361, 7.226]]}}, "structure_relaxed_by_dft": {"cubic_cell_side_angstrom": 10.962, "positions_angstrom": {"In": [[5.593, 1.964, 8.272], [10.26, 1.311, 0.836], [0.09, 0.963, 4.872], [7.491, 3.272, 3.96], [5.665, 3.753, 0.769], [1.755, 5.53, 5.423], [6.769, 4.93, 6.768], [7.148, 7.124, 9.658], [7.56, 8.069, 6.512], [0.391, 6.961, 1.813], [7.411, 9.251, 1.065], [1.563, 10.117, 0.407], [3.397, 4.472, 8.648], [4.874, 9.337, 9.219], [9.756, 5.93, 4.597], [10.614, 0.625, 8.692], [0.453, 9.002, 6.902], [8.287, 3.756, 9.698], [3.814, 2.669, 5.226], [3.897, 7.539, 6.49], [7.745, 5.984, 1.649], [5.424, 5.677, 4.091], [8.569, 0.282, 3.1], [10.072, 5.871, 8.059], [2.176, 8.853, 4.02], [3.107, 5.312, 1.551], [4.158, 8.665, 1.403], [0.297, 3.992, 10.67]], "O": [[1.293, 5.455, 0.723], [2.614, 3.825, 6.505], [2.894, 7.26, 2.209], [6.046, 0.12, 9.43], [9.513, 7.756, 5.74], [9.446, 9.888, 8.203], [8.135, 9.171, 3.026], [5.777, 8.27, 10.905], [1.213, 10.25, 5.364], [7.497, 1.298, 7.297], [5.697, 3.731, 5.113], [1.767, 7.619, 5.921], [8.125, 0.356, 0.985], [3.341, 6.635, 8.479], [10.846, 5.03, 6.339], [3.767, 4.152, 10.801], [5.923, 6.779, 6.067], [4.413, 1.153, 6.627], [3.657, 5.986, 5.011], [7.826, 5.204, 4.833], [8.597, 7.966, 10.925], [10.396, 3.27, 1.471], [3.868, 1.014, 3.99], [1.744, 1.336, 0.797], [9.46, 6.403, 2.548], [5.66, 9.922, 2.138], [6.908, 5.376, 10.765], [6.899, 1.239, 3.878], [6.543, 9.626, 5.512], [6.722, 8.732, 8.332], [7.355, 3.937, 2.029], [4.18, 8.835, 4.606], [10.643, 10.604, 10.616], [10.592, 0.505, 2.734], [6.661, 2.66, 10.118], [9.691, 5.233, 10.008], [0.186, 7.621, 8.488], [6.202, 7.044, 2.712], [0.765, 8.143, 0.096], [9.279, 10.728, 5.093], [3.551, 1.899, 9.015], [10.798, 1.781, 6.914], [9.445, 2.68, 4.559], [0.327, 8.3, 3.344], [2.597, 10.052, 2.243], [3.933, 9.486, 7.391], [1.348, 10.471, 8.275], [8.043, 6.47, 7.882], [5.356, 4.062, 8.016], [8.456, 3.951, 7.623], [4.589, 4.411, 2.559], [1.289, 4.222, 8.879], [0.649, 5.3, 3.671], [3.213, 9.158, 10.464], [1.513, 2.335, 4.062], [9.957, 2.299, 9.854], [4.955, 1.718, 1.083]], "Zn": [[2.954, 0.393, 7.821], [5.275, 0.778, 2.766], [6.513, 0.986, 0.148], [6.151, 8.77, 3.772], [3.317, 2.05, 10.899], [2.309, 1.048, 2.739], [1.959, 7.512, 9.56], [4.584, 10.443, 5.631], [7.654, 10.539, 8.412], [9.73, 8.958, 4.166], [7.447, 0.326, 5.659], [10.126, 8.715, 9.917], [9.007, 2.517, 6.526], [0.131, 3.453, 3.231], [0.857, 3.345, 7.218]]}}, "run_times": ["melt and quench on the learned potential PET-MAD-S 1.6 (with VASP's single points, to correct its pressure), 6 runs (100 atoms): 2,200 to 4,338 s each on 16 vCPUs (AMD EPYC, Intel Xeon).", "r²SCAN+rVV10 relaxation in VASP, 6 runs (100 atoms): 982 to 3,265 s each on 16 vCPUs (AMD EPYC).", "r²SCAN response to a field in VASP, 4 runs (100 atoms): 1,736 to 3,561 s each on 16 vCPUs (AMD EPYC, Intel Xeon).", "r²SCAN+rVV10 force constants in VASP, 4 runs (100 atoms): 1,968 to 4,486 s each on 16 vCPUs (AMD EPYC, Intel Xeon).", "r²SCAN+rVV10 elastic constants in VASP, 6 runs (100 atoms): 2,785 to 10,595 s each on 16 vCPUs (AMD EPYC).", "HSE06 levels in VASP, 4 runs (100 atoms): 275 to 428 s each on 16 vCPUs (AMD EPYC, Intel Xeon).", "r²SCAN optical spectrum in VASP, 4 runs (100 atoms): 1,401 to 2,256 s each on 16 vCPUs (AMD EPYC)."]}